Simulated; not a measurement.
{"formula": "CaHfNbIr2", "space_group": "I-4m2", "property": "orbital make-up of the electronic states", "method": {"name": "r²SCAN, with Löwdin's projections of the states", "program": "our DFT code", "known_error": "In our tests on 61 crystals, our DFT code and VASP agreed within 0.05 eV on a centre and 1 point on a share nine times in ten, but another choice of orbitals often changes a share by 10 to 60% of itself, and typically moves a centre by 0.1 eV, or by 0.3 for an early metal's d and 0.7 for a metal's p."}, "notes": ["Our DFT code projects the states on free atoms' orbitals, made orthogonal by Löwdin's method, and our own script averages over energy, so counts and shares are approximate.", "A shell's centre is the mean energy of the middle 80% of its filled states, over all its element's atoms, and its marks are the means around their 10% and 90% points. Its count includes its share of the bonds, so a formally empty shell has one too.", "Energies are from the Fermi level, and states are counted down to −12 eV, or −17 for Hf 5d and Nb 4d. A shell may have gaps between its marks, so its centre is a mean and needn't be a level. Weight in a distant band can pull a mark far out, and the centre too.", "Densities of states are of both spins, and are converged to about 5%, except beside narrow peaks and in dips. Those at the Fermi level are averaged over about 0.1 eV, so beside a steep edge they take in its tail.", "The rest of the states lies in shells that aren't named, such as most elements' outer s, or in no orbital, as between the atoms. Most metals' empty p shells aren't projected on, so their neighbours' counts and shares take in part of that weight.", "The empty d shell of Ca is projected on for the shares, and not for the counts.", "The d shell of Ca is wide enough to take in part of the neighbours' states, so its weight at the Fermi level can be too high.", "These states are calculated without spin–orbit coupling, which would split Hf 5d and Ir 5d."], "values": {"filled_shells": {"Hf 5d": {"electrons_per_atom": 3.1, "centre_eV": -2.61, "lower_mark_eV": -4.4, "upper_mark_eV": -0.4}, "Nb 4d": {"electrons_per_atom": 4.3, "centre_eV": -2.46, "lower_mark_eV": -4.4, "upper_mark_eV": -0.3}, "Ir 5d": {"electrons_per_atom": 8.0, "centre_eV": -3.27, "lower_mark_eV": -4.4, "upper_mark_eV": -1.8}}, "states_at_the_fermi_level_per_eV_per_atom": 0.53, "mean_states_per_eV_per_atom_in_ranges_from_the_fermi_level": {"−1.5 to 0 eV": 0.62, "−0.3 to 0 eV": 0.67, "0 to 0.3 eV": 0.41, "0 to 1.5 eV": 0.58}, "shares_at_the_fermi_level_percent": {"Nb 4d": 36, "Hf 5d": 21, "Ir 5d": 16, "Ca 3d": 10, "the rest": 18}, "states_at_the_fermi_level_per_eV_per_atom_of_its_element": {"Ca 3d": 0.27, "Hf 5d": 0.55, "Nb 4d": 0.94, "Ir 5d": 0.21}}, "structure": {"cell": {"a": 4.463, "c": 10.661}, "sites": [["Ca", "2a", 0, 0, 0], ["Hf", "2c", 0, 0.5, 0.25], ["Nb", "2d", 0, 0.5, 0.75], ["Ir", "4e", 0, 0, 0.3797]], "relaxed_in": "r²SCAN", "starting_structure": "a calculated one from the Alexandria database"}, "ground_state": {"method": "r²SCAN", "program": "our DFT code", "energy_above_hull_meV_per_atom": 8, "magnetic_order": "none"}, "notes_on_the_results": {"notes": ["Within 1.5 eV of the Fermi level the density of states, per eV and atom and averaged over about 0.1 eV, is highest (1.21) at the upper end of that range. Within 1.5 eV of the Fermi level it is lowest (0.29) at +0.30 eV."]}, "run_times": {"this_property": ["Our DFT code, r²SCAN single point with density of states, 2 runs (5 atoms, 9×9×9 k-mesh, 16×16×16 k-mesh for the density of states): 71 to 73 s each on 4 vCPUs (AMD EPYC).", "Of these, the runs added for the analysis of the shells (methods run: r²SCAN) used 4.7 vCPU-minutes.", "Of these, the runs added for the analysis of the Fermi level (methods run: r²SCAN) used 4.9 vCPU-minutes.", "A calculation may also rest on runs that weren't added for it."]}}